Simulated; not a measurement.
{"formula": "SrMn2As2", "space_group": "P-3m1", "property": "relaxed structure and ground state", "method": {"name": "r²SCANh", "program": "dft", "in_general": "The crystal is relaxed with density functional theory in a plane-wave PAW code, using r²SCANh, a hybrid of r²SCAN with a tenth of exact exchange, with spin. DFT starts from a learned potential's guess (PET-MAD or PET-OMat) where that lies near the starting structure, and from the starting structure too where the guess goes far. A few collinear magnetic orders are tried wherever a moment survives, and the relaxation keeps the starting symmetry unless such an order lowers it. All this is at 0 K, for perfectly ordered crystals, without zero-point energy, spin–orbit coupling, a Hubbard U or long-range dispersion forces. Here r²SCAN relaxes each crystal first and searches its magnetic orders. r²SCANh then relaxes it again on a coarser k-mesh, and its energy is corrected to the usual mesh by the change that r²SCAN shows between the two. That leaves an error of about 2 meV per atom in an insulator, and up to 20 in a metal. Where both functionals give a crystal no moments and a gap of over 0.15 eV, and r²SCAN shows that the coarser mesh displaces its structure, that is corrected in the same way."}, "structure": {"cell": {"a": 4.324, "c": 7.296}, "sites": [["Sr", "1a", 0, 0, 0], ["Mn", "2d", "1/3", "2/3", 0.3806], ["As", "2d", "1/3", "2/3", 0.7315]], "relaxed_in": "r²SCANh", "starting_structure": "a calculated one from the Materials Project", "before_relaxation": {"space_group": "P-3m1", "cell": {"a": 4.076, "c": 7.351}, "sites": [["Sr", "1a", 0, 0, 0], ["Mn", "2d", "1/3", "2/3", 0.3877], ["As", "2d", "1/3", "2/3", 0.718]]}}, "values": {"volume_Å3_per_atom": 23.62, "density_g_per_cm3": 4.88, "formation_energy_eV_per_atom": -1.008, "band_gap_eV": 1.11, "least_direct_gap_eV": 2.01, "magnetic_order": "antiferromagnetic", "net_spin_moment_μB_per_formula_unit": 0.0, "largest_atomic_spin_moment_μB": 4.26}, "notes_on_the_results": {"notes": ["Relaxed SrMn₂As₂: space group P-3m1, 5 atoms in the primitive cell, 23.62 Å³ per atom, 4.88 g/cm³", "Neighbours: Sr has 6 As at 3.17 Å [SrAs₆ octahedron, angles 86 to 94°]. Mn has 4 As (1 at 2.56 and 3 at 2.63 Å) and 3 Mn at 3.04 Å [MnAs₄ tetrahedron]. As has 4 Mn (1 at 2.56 and 3 at 2.63 Å) and 3 Sr at 3.17 Å. The shortest Sr–Mn distance is 3.73 Å.", "Formation energy: −1.008 eV per atom, from fcc Sr (space group Fm-3m, ferromagnetic in the lowest state that our search found in r²SCANh, unlike the real metal; the moments lower it by about 15 meV per atom), antiferromagnetic δ-Mn (space group Im-3m, not its usual form) and grey As (space group R-3m).", "Magnetism: antiferromagnetic, with no net moment. Spins are opposed in all of the Mn–Mn pairs at 3.04 Å and in none at 4.32 Å. The spins form alternating (001) layers, 1.7 to 5.6 Å apart. The moments within atomic spheres, whose radii are about 0.4 of each atom's shortest bond and so grow with it, are Mn ±4.26 μB. r²SCAN searched the magnetic orders from ten collinear starts, and its best with opposed spins was then relaxed in r²SCANh, as were parallel spins. In r²SCANh it lies 229 meV per Mn below them. On r²SCANh's own k-mesh, which can miss the band edges, the parallel state's gap is 0.32 eV, against this one's 1.18. In r²SCAN itself, the best order with opposed spins lies 305 meV per Mn below parallel spins. The parallel state has little or no gap there.", "r²SCAN had relaxed the crystal to 23.22 Å³ per atom.", "Band gap (r²SCANh): 1.11 eV, indirect, from Γ to M. The least direct gap is 2.01 eV, at Γ. On this structure r²SCAN's gap is 0.48 eV, and its least direct gap is 1.40 eV."]}, "run_times": {"this_calculation": ["The learned potential PET-OMat, first guess at the structure, which DFT may not use (5 atoms): 8 s on 4 vCPUs (Intel Xeon).", "r²SCAN single point, 14 runs (spin-polarised): from 4 s (5 atoms, 75 k-points) to 11 s (5 atoms, 847 k-points) on 4 vCPUs (AMD EPYC), summing to 1.9 min.", "r²SCAN single point, 6 runs (spin-polarised, light settings): from 5 s (10 atoms, 160 k-points) to 13 s (10 atoms, 256 k-points) on 16 vCPUs, summing to 59 s.", "r²SCAN relaxation, 2 runs (5 atoms, spin-polarised): 5 s (375 k-points, 4 steps) and 6 s (405 k-points, 6 steps) on 16 vCPUs (AMD EPYC).", "r²SCAN relaxation (5 atoms, 196 k-points, spin-polarised, 6 steps): 12 s on 4 vCPUs (AMD EPYC).", "r²SCANh single point, 3 runs (5 atoms, 75 k-points, spin-polarised): 13 to 30 s each on 16 vCPUs, summing to 63 s.", "r²SCANh single point, 2 runs (5 atoms, 75 k-points, spin-polarised): 23 to 24 s each on 16 vCPUs (AMD EPYC).", "r²SCANh relaxation, 2 runs (5 atoms, 75 k-points, spin-polarised, 4 steps): 26 to 28 s each on 16 vCPUs (AMD EPYC).", "r²SCAN single point with band energies, 3 runs (5 atoms, 375 k-points, spin-polarised): from 11 s (bands at 22 k-points) to 21 s (bands at 139 k-points) on 4 vCPUs (AMD EPYC), summing to 44 s.", "r²SCANh single point with band energies (5 atoms, 75 k-points, bands at 2 k-points, spin-polarised): 27 s on 16 vCPUs (AMD EPYC).", "Together these used 81 vCPU-minutes."]}}